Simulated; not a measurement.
{"series": "Loss of H from InHₙBr₃₋ₙ as a radical, in the gas", "what_changes": "the number of H ligands, n", "about": "These values are gathered from the members' own records, and the series may have further members that aren't given here. A pair of members is compared in the methods that have both. The methods disagree on it if two put it in opposite orders, each by more than any stated margin, and it's otherwise too close to tell if one is within that margin. Signs are counted likewise. A percentage is null where the mean size is within the margin. Agreement between methods doesn't show that they're right.", "quantities": [{"quantity": "the reaction's enthalpy at 298 K, in kJ/mol", "methods_and_checks": ["Single points, in Gaussian bases, on PBE0-D3(BJ) structures, with shared vibrational and spin–orbit terms. CCSD(T) is in a triple-zeta basis, with MP2's correction to quadruple zeta. A member may never have been made. The check that follows covers only the members that are marked as within it. On 36 measured main-group bond enthalpies (nearly all to H, halogens or alkyls, and none of them to Ga or In), ωB97M-V is off by a mean of 10 kJ/mol (3.1%), and passes the marks that were set beforehand."], "members": [{"member": "InHBr2", "ωB97M-V": 279.5, "PBE0-D3(BJ)": 261.6, "r²SCAN-D4": 263.7, "ωB97M(2)": 278.2, "CCSD(T)": 277.1}, {"member": "InH2Br", "ωB97M-V": 291.4, "PBE0-D3(BJ)": 274.5, "r²SCAN-D4": 274.9, "ωB97M(2)": 289.2, "CCSD(T)": 288.8}, {"member": "InH3", "ωB97M-V": 303.3, "PBE0-D3(BJ)": 288.2, "r²SCAN-D4": 289.4, "ωB97M(2)": 301.5, "CCSD(T)": 301.3}], "agreement": {"margin": 4.0, "all methods": {"on_each_member's_sign": {"agree": 3, "disagree": 0}, "on_each_pair's_order": {"agree": 3, "disagree": 0}}, "PBE0-D3(BJ) against ωB97M-V": {"on_each_member's_sign": {"agree": 3, "disagree": 0}, "on_each_pair's_order": {"agree": 3, "disagree": 0}, "mean_difference": -16.6, "mean_absolute_difference_as_percent_of_the_mean_size": 5.7, "mean_absolute_difference_in_changes_between_members_as_percent_of_their_mean_size": 11.8}, "r²SCAN-D4 against ωB97M-V": {"on_each_member's_sign": {"agree": 3, "disagree": 0}, "on_each_pair's_order": {"agree": 3, "disagree": 0}, "mean_difference": -15.4, "mean_absolute_difference_as_percent_of_the_mean_size": 5.3, "mean_absolute_difference_in_changes_between_members_as_percent_of_their_mean_size": 10.9}, "ωB97M(2) against ωB97M-V": {"on_each_member's_sign": {"agree": 3, "disagree": 0}, "on_each_pair's_order": {"agree": 3, "disagree": 0}, "mean_difference": -1.77, "mean_absolute_difference_as_percent_of_the_mean_size": 0.6, "mean_absolute_difference_in_changes_between_members_as_percent_of_their_mean_size": 3.8}, "CCSD(T) against ωB97M-V": {"on_each_member's_sign": {"agree": 3, "disagree": 0}, "on_each_pair's_order": {"agree": 3, "disagree": 0}, "mean_difference": -2.33, "mean_absolute_difference_as_percent_of_the_mean_size": 0.8, "mean_absolute_difference_in_changes_between_members_as_percent_of_their_mean_size": 2.5}}}, {"quantity": "the length of the bond that breaks, in Å", "methods_and_checks": ["Relaxed in PBE0-D3(BJ), in the DFT code. On 33 measured gas-phase bond lengths, PBE0-D3(BJ) is off by a mean of 0.009 Å (0.5%), and passes the marks that were set beforehand."], "members": [{"member": "InHBr2", "PBE0-D3(BJ)": 1.7}, {"member": "InH2Br", "PBE0-D3(BJ)": 1.708}, {"member": "InH3", "PBE0-D3(BJ)": 1.725}]}]}